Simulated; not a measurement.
{"formula": "FrBaSbS4", "space_group": "P2_1/m", "property": "spin–orbit splittings at the band edges", "method": {"name": "r²SCAN with spin–orbit coupling", "program": "dft", "known_error": "In our tests on 11 semiconductors with no atom heavier than tellurium, r²SCAN's split-off energies were typically 5% under the measured ones (in Carrier and Wei, arXiv:cond-mat/0403409), while its gaps are usually too narrow, and its spin splittings have had only one test against measurement (Sakano et al., arXiv:1205.3005)."}, "notes": ["The bands, and so the gap, were made self-consistent with spin–orbit coupling, with no atom moved.", "The crystal has an inversion, which with time reversal keeps every level twofold, so no band's spins are split.", "The remaining notes are on the crystal's structure and ground state.", "Nearly all the compounds of Fr from which the hull is built are copies of like elements' compounds, so a missing competing phase is likelier than usual.", "The gap in r²SCAN+rVV10 is typically 20 to 30% too narrow, by our tests."], "structure": {"cell": {"a": 7.105, "b": 7.119, "c": 9.741, "beta": 108.53}, "sites": [["Fr", "2e", 0.2066, 0.25, 0.4274], ["Ba", "2e", 0.2685, 0.25, 0.9544], ["Sb", "2e", 0.6961, 0.25, 0.8077], ["S", "2e", 0.879, 0.25, 0.0554], ["S", "2e", 0.9012, 0.25, 0.6634], ["S", "4f", 0.5152, 0.0097, 0.2333]], "relaxed_in": "r²SCAN+rVV10", "starting_structure": "a guess, made by putting other elements into another crystal's structure, with its cell estimated from like compounds, by learned potentials and a fit to DFT's volumes"}, "values": {"r²SCAN_gap_without_the_coupling_eV": 2.44, "r²SCAN_gap_with_the_coupling_eV": 2.44, "valence_top_at": "Γ", "conduction_bottom_at": "Γ", "valence_spin_splitting_meV": 0, "valence_spin_splitting_coefficient_α_eV_Å": 0, "conduction_spin_splitting_meV": 0, "conduction_spin_splitting_coefficient_α_eV_Å": 0}, "ground_state": {"method": "r²SCAN+rVV10", "program": "dft", "energy_above_hull_meV_per_atom": 0, "magnetic_order": "none"}, "notes_on_the_results": {"notes": ["Without the coupling, neither edge is a threefold level that lies clear of the other bands, so no split-off energy is given."]}, "run_times": {"this_property": ["r²SCAN single point (14 atoms, 24 k-points): 21 s on 4 vCPUs (Intel Xeon).", "r²SCAN single point (14 atoms, 90 k-points): 18 s on 16 vCPUs (Intel Xeon).", "r²SCAN single point with band energies (14 atoms, 24 k-points, bands at 75 k-points): 10 s on 16 vCPUs (AMD EPYC).", "r²SCAN single point with band energies (14 atoms, 24 k-points, bands at 22 k-points): 39 s on 4 vCPUs (Intel Xeon).", "r²SCAN+SOC single point with band energies (14 atoms, 24 k-points, with a search for the band edges over many further k-points): 5.5 min on 16 vCPUs (AMD EPYC).", "Together these used 1.7 vCPU-hours."]}}